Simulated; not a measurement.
{"formula": "Cs2NaTaSe4", "space_group": "Fddd", "property": "Bader charges", "method": {"name": "r²SCAN+rVV10, with Bader's analysis of the density", "program": "our DFT code", "known_error": "In our tests on over 100 crystals, our DFT code's and VASP's mean charges of an element differed by 0.01 e in the median, and by about 0.3 e at most, in perchlorates, where our DFT code's match a calculation with all the electrons."}, "notes": ["A Bader charge is not an oxidation state: in a salt it's usually smaller, and in an alloy it also counts how the atoms share the space.", "Our own script averages the atoms' charges, and gives any maximum of the density on a bond between two like atoms of a non-metal or metalloid to those atoms.", "The values leave out spin–orbit coupling.", "The remaining notes are on the crystal's structure and ground state.", "The gap in r²SCAN+rVV10 is typically 20 to 30% too narrow, by our tests."], "values": {"mean_charges_e": {"Cs": 0.81, "Na": 0.84, "Ta": 1.8, "Se": -1.06}, "mean_basin_volumes_Å3": {"Cs": 41.7, "Na": 10.2, "Ta": 16.2, "Se": 46.7}}, "structure": {"origin_choice": 2, "cell": {"a": 6.784, "b": 14.208, "c": 24.819}, "sites": [["Cs", "16g", 0.125, 0.125, 0.4445], ["Na", "8a", 0.125, 0.125, 0.125], ["Ta", "8b", 0.125, 0.125, 0.625], ["Se", "32h", 0.0767, 0.2763, 0.9311]], "relaxed_in": "r²SCAN+rVV10", "starting_structure": "a calculated one, made by putting other elements into a structure from the Materials Project or the Crystallography Open Database and relaxing it with the learned potential PET-OMat"}, "ground_state": {"method": "r²SCAN+rVV10", "program": "our DFT code", "energy_above_hull_meV_per_atom": 27, "magnetic_order": "none"}, "run_times": {"this_property": ["Our DFT code, r²SCAN+rVV10 single point with Bader charges (16 atoms, 81 k-points): 36 s on 16 vCPUs (Intel Xeon)."]}}